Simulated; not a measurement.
{"film": "amorphous In–Ga–Zn oxide (In:Ga:Zn = 2:3:1)", "defect": "one added H", "method": "Plane-wave PAW DFT in VASP 6.6.1, with the potentials In_d, Ga_d_GW, Zn, O and H, at 450 eV, in a periodic amorphous cell of about 72 metal atoms, made self-consistent at the one k-point (¼, ¼, ¼). Each run begins with a rough one in PBEsol, which in a charged cell gives a BRMIX warning, as it starts from neutral atoms. Every run is a single point at a structure that r²SCAN relaxed in our DFT code, in a cell that a learned potential had quenched. A defect's structure is a minimum from a search about one site. It needn't be the lowest there, nor its charge the stable one. The cell has one defect for about 100 O, and a uniform background cancels any charge. Its O are matched to the perfect film's by the least movement, which also names any vacant site, and a distance from the defect is from the nearest of that site and its H. r²SCAN and LAK are meta-GGAs, and HSE06 is a screened hybrid. A quadrupole coupling, as NMR sees it, is C_Q = eQV_zz/h, where V_zz is the largest principal value in size of the electric field gradient at the nucleus, with the atoms at rest and no spin. η is that tensor's asymmetry, from 0 to 1, and near 1 the sign of C_Q means little. Q is 2.85783 for ²H, −25.58 for ¹⁷O, 772 for ¹¹⁵In, 107 for ⁷¹Ga and 122 for ⁶⁷Zn, in mb (Pyykkö, Mol. Phys. 116, 1328, 2018), the last good to 8%. The cores are frozen, so their polarisation is left out. The atoms described are any H, any hydroxyl's O, the nearest metal to any H on metal and, where electrons are trapped, the nearby metal or pair of metals whose spheres gain most s electrons in r²SCAN. Beside an H, those must also match the metals that hold the electrons in our DFT code. If that leaves no O or no metal, the most changed one is added, which is that within 4 Å whose 1s level the defect moves most, up or down. In, Ga and Zn count as bonded to O within 2.65, 2.35 and 2.5 Å, and to H within 2.45, 2.2 and 2.25, and H to O within 1.3.", "film's_making": "The film is modelled by 8 cubic, periodic and stoichiometric cells of 174 atoms, with no surface and no hydrogen of their own. A learned potential cooled each from a melt, at 10 K/ps from 1,900 to 700 K, at no pressure. r²SCAN relaxed the cells to zero pressure, though a cube keeps a shear stress of about 1 GPa, and aged them: it put a vacancy (neutral, and +2) or a proton at each O, or a hydride beside each metal atom, relaxed, undid that and relaxed again, and kept any form that was over 0.04 eV lower with no O–O or metal–metal bond. A wider search can still find lower ones. A sputtered or ALD film isn't made so, and its structure may differ.", "known_errors": "Against PySCF's r²SCAN with all electrons in 11 small molecules, the gradients at In, Ga and Zn were on average 10 to 12% too small with the usual potentials, and 2 to 4% with semicore ones, which free the next s and p shells. With either they were about 4% too small at O, and 3% too large at H. In four cells of amorphous InGaZnO₄, semicore potentials raised In's by 10%, Ga's by 9% and Zn's by 4%. No value here is corrected for that. In five defects' cells with the usual potentials, a cutoff of 600 eV or four k-points moved an element's in r²SCAN by under 1% on average. No larger cell was tried, and no second code has repeated a film.", "lab_check": "Against seven measured couplings of Zn, Ga and O in crystalline oxides and hydroxides, r²SCAN's median miss was 20%, which misses our bar of 15%, LAK's 20% and HSE06's 18%. r²SCAN's were 20 to 26% too small at three Ga, 43% at the one Zn, and up to 17% too large at three O. With semicore potentials, which we tried afterwards, its median miss was 18%. We found none at In or H, or in a film.", "series": "Quadrupole couplings: added H atoms in amorphous In–Ga–Zn oxide (In:Ga:Zn = 2:3:1)", "cell": {"name": "cell 3, site 101", "atoms_with_no_defect": "In24 Ga36 Zn12 O102", "side_Å": 12.95, "film's_density_g/cm³": 5.81}, "charge": "+1", "hydrogen_is": "a hydroxyl", "atoms_within_4_Å_of_the_defect_or_described_below,_by_their_numbers_in_this_cell,_xyz_in_Å": "H 174: 0.00 0.00 0.00; O 143: -0.50 0.81 -0.20; O 101: -0.46 -1.88 0.54; O 81: 1.51 -0.68 -1.29; Zn 68: -2.33 0.19 0.16; Ga 52: 1.07 -2.33 -0.47; In 13: 0.05 2.31 1.23; O 162: 2.07 1.60 0.69; In 15: 0.45 0.82 -2.57; Ga 48: 2.77 0.53 -0.62; Ga 32: -0.48 -1.88 2.39; O 78: -1.38 -2.14 -2.15; O 90: 0.59 -0.68 3.24; O 134: -2.74 1.68 1.33; Zn 66: -2.06 -2.96 -0.47; O 141: -3.34 -0.04 -1.47; O 88: 0.16 2.83 -2.32; O 108: -3.32 -1.61 0.66; O 106: 2.67 1.80 -2.05; Ga 40: -2.43 -0.78 -2.89; O 72: -1.19 0.29 -3.69; O 164: 2.27 -3.10 0.74; O 76: 0.37 2.21 3.29", "nuclei": [{"nucleus": "²H of atom 174", "is": "a hydroxyl's H", "neighbours_(and_how_many_O_each_metal_has)": "nearest O at 0.974 and 2.01 Å; its O has Zn at 1.97 Å (4 O), In at 2.14 Å (5 O), In at 2.55 Å (6 O)", "C_Q_MHz": {"r²SCAN": 0.267, "LAK": 0.266, "HSE06": 0.269}, "η": {"r²SCAN": 0.04, "LAK": 0.04, "HSE06": 0.04}}, {"nucleus": "¹⁷O of atom 143", "is": "a hydroxyl's O", "neighbours_(and_how_many_O_each_metal_has)": "Zn at 1.97 Å (4 O), In at 2.14 Å (5 O), In at 2.55 Å (6 O); H at 0.974 Å", "from_the_defect_Å": 0.97, "in_the_perfect_film": "Zn at 1.89 Å (4 O), In at 2.04 Å (4 O), In at 2.20 Å (6 O)", "moved_from_there_Å": 0.23, "in_the_perfect_film_in_r²SCAN": {"C_Q_MHz": 6.87, "η": 0.67}, "C_Q_MHz": {"r²SCAN": -4.35, "LAK": -4.66, "HSE06": -4.41}, "η": {"r²SCAN": 0.62, "LAK": 0.57, "HSE06": 0.63}}, {"nucleus": "¹¹⁵In of atom 15", "is": "the most changed metal within 4 Å", "neighbours": "O at 2.05, 2.06, 2.14, 2.24, 2.48 and 2.55 Å; nearest metal Ga at 3.05 Å", "from_the_defect_Å": 2.73, "in_the_perfect_film": "O at 2.08, 2.08, 2.20, 2.24, 2.27 and 2.55 Å; nearest metal Ga at 3.03 Å", "moved_from_there_Å": 0.19, "in_the_perfect_film_in_r²SCAN": {"C_Q_MHz": 123, "η": 0.79}, "C_Q_MHz": {"r²SCAN": 179, "LAK": 176, "HSE06": 189}, "η": {"r²SCAN": 0.66, "LAK": 0.65, "HSE06": 0.64}}], "other_atoms_within_4_Å": {"columns": "the atom (and its neighbours), its distance from the defect in Å, C_Q in MHz in the perfect film in r²SCAN, the same here in r²SCAN, LAK and HSE06, and η here in r²SCAN", "rows": ["O 101 (Ga2Zn) 2.01 5.10 -4.69 -4.52 -4.84 0.89", "O 81 (InGa2) 2.10 5.47 5.59 5.32 5.77 0.40", "Zn 68 (4 O) 2.35 29.2 21.4 21.8 21.7 0.84", "Ga 52 (4 O) 2.61 13.4 15.1 15.1 15.5 0.70", "In 13 (5 O, was 4 O) 2.62 -355 -221 -217 -233 0.54", "O 162 (In2Ga) 2.71 4.52 4.94 4.53 5.21 0.43", "Ga 48 (4 O) 2.89 20.4 17.9 18.0 18.8 0.91", "Ga 32 (4 O) 3.08 16.5 17.0 17.0 17.6 0.65", "O 78 (Ga2Zn) 3.33 4.70 4.74 4.43 4.95 0.53", "O 90 (InGa2) 3.36 4.88 4.84 4.50 5.05 0.65", "O 134 (In2Zn) 3.47 2.84 -2.44 -2.29 -2.55 0.59", "Zn 66 (5 O) 3.64 -9.3 -6.1 -6.3 -6.1 0.91", "O 141 (Ga2Zn) 3.65 4.40 4.40 4.15 -4.58 1.00", "O 88 (InGa2) 3.66 4.30 4.68 4.29 4.96 0.39", "O 108 (Ga2Zn2) 3.75 -3.29 -2.79 -2.65 -2.93 0.50", "O 106 (InGa3) 3.82 4.62 3.86 3.68 3.97 0.04", "Ga 40 (4 O) 3.86 10.1 10.0 10.1 10.4 0.51", "O 72 (InGaZn) 3.89 4.49 4.71 4.38 4.86 0.13", "O 164 (InGa2) 3.91 5.97 5.95 5.52 6.21 0.60", "O 76 (InGaZn) 3.98 6.15 6.18 5.76 6.39 0.58"]}, "run_times": ["r²SCAN ground state, with core levels and field gradients, in VASP, 2 runs (174 to 175 atoms): 538 to 784 s each on 16 vCPUs (AMD EPYC, Intel Xeon).", "LAK ground state, with core levels and field gradients, in VASP (175 atoms): 811 s on 16 vCPUs (Intel Xeon).", "HSE06 ground state, with core levels and field gradients, in VASP (175 atoms): 3,516 s on 16 vCPUs (Intel Xeon)."]}